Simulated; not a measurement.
{"formula": "TiCoP", "space_group": "Pnma", "property": "relaxed structure and formation energy", "method": {"name": "r²SCAN", "program": "dft", "known_error": "On compounds other than oxides and halides in our tests, it missed measured formation enthalpies by 0.06 eV per atom and volumes by 1.6% on average. Its competing phases and elements may have used any of our builds. Put on one zero, their energies agreed within 0.13 meV per atom in nine of ten, but about one magnetic run in fifty ended in another state."}, "notes": ["A learned potential took the relaxation's first steps, and DFT finished it. No distortion of lower symmetry was looked for, except any that an order of spins or orbitals brings, so the crystal may be unstable against one.", "The hull is built from a list of measured and predicted phases of these elements, in the same method. Most of those were relaxed by a learned potential and then loosely by DFT, which in a few left the potential's cell as it was.", "In our tests the cohesive energies of 22 transition metals missed by 0.4 eV per atom on average, and a compound carries its elements' errors in proportion.", "The states at the Fermi level are averaged over about 0.1 eV.", "The formation energy is relative to ω-Ti (lower in r²SCAN than its usual form), ferromagnetic fcc Co (lower in r²SCAN than its usual form) and black P (measured enthalpies usually start from red P or else from white P, which lies higher).", "r²SCAN puts the magnetic metals Cr, Fe and Co too low in energy beside many of their compounds, so one that has been made can seem unstable, most of all where that element is among its competing phases. In our tests, the formation energies of CoSb, Co₂P, Zr₂Co, HfCo₂, FeGe, FeSi and Cr₃Si lay about 0.1 to 0.2 eV per atom above measured ones, but those of Pt's alloys with Cr or Fe (CrPt₃, FePt, FePt₃ and Fe₃Pt) lay about as far below."], "structure": {"cell": {"a": 6, "b": 3.533, "c": 6.788}, "sites": [["Ti", "4c", 0.0234, 0.25, 0.179], ["Co", "4c", 0.1388, 0.25, 0.5626], ["P", "4c", 0.2678, 0.25, 0.8794]], "relaxed_in": "r²SCAN", "before_relaxation": {"source": "a calculated one from the Materials Project", "space_group": "Pnma", "cell": {"a": 6.006, "b": 3.533, "c": 6.791}, "sites": [["Ti", "4c", 0.0233, 0.25, 0.1788], ["Co", "4c", 0.1388, 0.25, 0.5627], ["P", "4c", 0.268, 0.25, 0.8794]]}}, "values": {"formation_energy_eV_per_atom": -1.132, "energy_above_hull_meV_per_atom": 0, "cohesive_energy_eV_per_atom": 5.4, "band_gap_eV": 0.0, "states_at_fermi_level_per_eV_per_atom": 0.17, "unenhanced_sommerfeld_coefficient_mJ_per_K2_per_mol_of_atoms": 0.4, "density_g_per_cm3": 6.36, "volume_Å3_per_atom": 11.99, "magnetic_order": "none", "dimensions_of_bonding": 3, "is_polar": false, "nearest_neighbours_Å": {"Co–P": 2.23, "Ti–P": 2.51}, "neighbours": {"Ti": "5 P (1 at 2.51, 2 at 2.52 and 2 at 2.56 Å), 6 Co at 2.67 to 2.83 Å and 4 Ti (2 at 3.02 and 2 at 3.15 Å) [1 more P at 3.37 Å]", "Co": "4 P (2 at 2.23, 1 at 2.26 and 1 at 2.29 Å), 2 Co at 2.57 Å and 6 Ti at 2.67 to 2.83 Å [CoP₄ tetrahedron, angles 100 to 116°]", "P": "4 Co (2 at 2.23, 1 at 2.26 and 1 at 2.29 Å) and 5 Ti (1 at 2.51, 2 at 2.52 and 2 at 2.56 Å)"}, "lowest_mixture_of_other_formulas": [{"formula": "Ti3Co5P4", "space_group": "Pm", "share_of_atoms": 0.778, "formation_energy_eV_per_atom": -0.927, "structure_is_by_analogy": true}, {"formula": "Ti7P4", "space_group": "C2/m", "share_of_atoms": 0.204, "formation_energy_eV_per_atom": -1.225, "structure_is_from": "the Materials Project"}, {"formula": "TiCo", "space_group": "Pm-3m", "share_of_atoms": 0.018, "formation_energy_eV_per_atom": -0.408, "structure_is_from": "the Materials Project"}], "energy_above_that_mixture_meV_per_atom": -153}, "notes_on_the_results": {"notes": ["Through its 5 P, Ti shares edges with 6 Ti and 6 Co, and corners with 8 Ti (Ti–P–Ti 136 to 138°) and 8 Co. Through its 4 P, Co shares edges with 6 Ti and 2 Co, and corners with 8 Ti and 8 Co (Co–P–Co 105 to 128°).", "Learned potentials relaxed some other structures of this formula and put them higher, and DFT didn't calculate them. The nearest are in space groups P-62m and F-43m, and are estimated to lie about 80 and 120 meV per atom higher.", "The relaxed crystal is itself among the listed phases, one from the Materials Project, and the Materials Project or the COD lists a sample in its space group.", "No lower state came from starting with parallel or opposed spins.", "It has no gap, as the valence and conduction bands overlap, by at least 0.21 eV."]}, "run_times": {"relaxation_and_ground_state": ["r²SCAN single point, 8 runs (12 atoms): from 10 s (60 k-points, spin-polarised) to 37 s (224 k-points, spin-polarised, light settings) on 4 vCPUs, summing to 2.9 min.", "r²SCAN single point, 3 runs (spin-polarised, light settings): from 7 s (12 atoms, 224 k-points) to 93 s (24 atoms, 120 k-points) on 16 vCPUs, summing to 2.0 min.", "r²SCAN relaxation (12 atoms, 270 k-points, 5 steps): 39 s on 4 vCPUs (Intel Xeon Platinum 8175M).", "r²SCAN single point with band energies (12 atoms, 320 k-points, bands at 270 k-points): 8 s on 16 vCPUs (AMD EPYC).", "r²SCAN single point with band energies (12 atoms, 320 k-points, bands at 845 k-points): 4 s on one H100 GPU.", "r²SCAN single point with band energies, 2 runs (12 atoms, 320 k-points): 10 s (bands at 10 k-points) and 15 s (bands at 21 k-points) on 4 vCPUs.", "Together these used 50 vCPU-minutes and 4 s of an H100."]}}